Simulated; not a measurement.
{"formula": "Yb4Ge3O9F6", "space_group": "Cmcm", "property": "band gap and magnetic moments under pressure", "method": {"name": "r²SCAN, from cells of slightly less and more volume with the shape and atoms relaxed, at 0 K", "program": "dft", "known_error": "In our tests of r²SCAN on nine mostly stiff crystals without moments, the gap's dE/d ln V was on average 1.0 eV from the measured one and its dE/dP 7 meV per GPa, though a soft crystal's error per GPa can be many times that, and those tests say nothing of a magnet's slopes."}, "notes": ["The slopes leave out spin–orbit coupling, which can change them.", "The remaining notes are on the crystal's structure and ground state.", "r²SCAN binds trivalent Yb too weakly, by about 0.6 eV for each Yb atom beyond its usual error, and divalent YbCl₂ by 0.4, in our tests against measurement. It also puts Yb's filled 4f levels too high, which narrows the gap of a compound of divalent Yb or closes it.", "Beside the open 4f shell of trivalent Ce, Eu or Yb, the gap in r²SCAN usually opens at the 4f levels, and was 4 to 8 times too narrow in our tests on five oxides.", "With spin–orbit coupling a gap in r²SCAN is usually too narrow, so it needn't be nearer the real one than the gap without.", "r²SCAN can choose the wrong magnetic order, or give one to a crystal that really has none."], "caution": "Some of these results are doubtful; see the notes after them.", "values": {"gap_slope_with_pressure_meV_per_GPa": null, "gap_slope_with_log_volume_eV": null, "least_direct_gap_slope_with_log_volume_eV": null, "log_moment_slope_with_log_volume": 0.01, "hydrostatic_bulk_modulus_GPa": 139}, "structure": {"cell": {"a": 14.775, "b": 10.664, "c": 7.008}, "sites": [["Yb", "8g", 0.1282, 0.2079, 0.25], ["Yb", "8g", 0.1454, 0.562, 0.25], ["Ge", "4a", 0, 0, 0], ["Ge", "8g", 0.1565, 0.8812, 0.25], ["O", "4c", 0, 0.0576, 0.25], ["O", "8g", 0.2109, 0.025, 0.25], ["O", "8g", 0.2203, 0.7451, 0.25], ["O", "16h", 0.0892, 0.1259, 0.5418], ["F", "4c", 0, 0.3054, 0.25], ["F", "4c", 0, 0.5919, 0.25], ["F", "16h", 0.1422, 0.3879, 0.0615]], "relaxed_in": "r²SCAN", "starting_structure": "a calculated one from the Materials Project"}, "ground_state": {"method": "r²SCAN", "program": "dft", "energy_above_hull_meV_per_atom": 0, "band_gap_eV": 0.85, "band_gap_with_spin_orbit_eV": 0.62, "magnetic_order": "ferromagnetic", "kind_of_order_is_decided_in_this_method": false}, "notes_on_the_results": {"notes": ["With 2% less and more volume (steps of 0.02 in ln V), and the shape and atoms relaxed, in the same magnetic order, the pressure changes by +2.88 and −2.67 GPa, which is a bulk modulus of 139 GPa. Each 1% of volume changes a by 0.31%, b by 0.38% and c by 0.31%.", "The r²SCAN gap changes by −14 meV when squeezed and by +2 meV when stretched. Those make no single slope. The squeezed side alone gives a dE/d ln V of 0.68 eV and the stretched side 0.09, and neither counts as a result.", "The least direct gap changes by −16 meV when squeezed and by +3 meV when stretched. Those make no single slope. The squeezed side alone gives a dE/d ln V of 0.78 eV and the stretched side 0.13, and neither counts as a result.", "The integral of the spin density's size, which is 0.19 μB per atom, changes by −0.02% when squeezed and by +0.02% when stretched, so d ln m/d ln V is 0.01. The net moment doesn't change.", "Its elastic constants didn't settle whether the structure is mechanically stable, and these results are for it with its symmetry kept.", "The remaining notes are on the crystal's structure and ground state.", "The magnetic order is undecided, since the lowest states are too close to rank with confidence.", "The gap depends on the order: in r²SCAN and on the same k-points, another state, with opposed spins and no net moment, has a gap that is 0.10 eV wider.", "The ground state's band edges weren't searched for again with spin–orbit coupling, so its gap with that may be too wide."]}, "run_times": {"this_property": ["r²SCAN relaxation in a fixed cell, 3 runs (44 atoms, 72 k-points, spin-polarised): from 9.7 min (3 steps) to 14 min (6 steps) on 32 vCPUs (Intel Xeon), summing to 34 min.", "r²SCAN relaxation in a fixed cell, 3 runs (44 atoms, 72 k-points, spin-polarised): from 8.0 min (4 steps) to 19 min (7 steps) on 16 vCPUs (Intel Xeon), summing to 43 min.", "r²SCAN single point with band energies, 3 runs (44 atoms, 72 k-points, spin-polarised): from 69 s (bands at 31 k-points) to 2.0 min (bands at 25 k-points) on 16 vCPUs (Intel Xeon), summing to 4.5 min.", "Together these used 31 vCPU-hours."]}}